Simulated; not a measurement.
{"reaction": "YCl2I → YCl2 + I", "what": "Loss of I from dichloroiodoyttrium as a radical, in the gas", "about": "Each species is calculated as one uncharged molecule in vacuum, in its lowest form found, whatever its form in a real solid, liquid or vapour. Molecules are chosen to fill series, and some have never been made.", "series": ["Loss of I from MCl2I as a radical, in the gas", "Loss of X from YCl2X as a radical, in the gas", "Loss of I from YIZ2 as a radical, in the gas"], "method": {"program": "The DFT code, in Gaussian basis sets, with all electrons and scalar relativity (X2C).", "structures": "Shapes, conformers and spins were searched with the learned potential OrbMol-v2. The lowest few of each spin were then relaxed in PBE0-D3(BJ), which also gave the harmonic vibrations. That used x2c-TZVPPall on C and H, and the energies' basis on other atoms.", "energies": "Single points on those structures, each with a search for lower electronic states, in x2c-TZVPPall (quadruple zeta from K on) with added diffuse functions, and with no counterpoise correction. Open shells are unrestricted, and so is a singlet where that lowers it. Each species has the spin that is lowest in ωB97M-V, which is the main method. ωB97M(2) is a double hybrid. Its second-order term can fail badly for a partly filled d shell, above all in the first row.", "CCSD(T)": "On restricted Hartree–Fock orbitals, in x2c-TZVPPall, plus MP2's change on going to x2c-QZVPPall with added diffuse functions. Hf to Hg instead have cc-pwCVTZ-PP and cc-pwCVQZ-PP, with core potentials. The valence is correlated, with any shells just under it, and the rest is frozen. It isn't extrapolated to a complete basis.", "thermal_terms": "An ideal gas at 1 bar, of rigid rotors with PBE0-D3(BJ)'s unscaled harmonic vibrations. The entropy of modes under about 100 cm⁻¹ is damped by Grimme's formula. Only one conformer counts, so entropies and free energies of floppy molecules are rough. All the methods share these terms, and the spin–orbit shift.", "charges_and_bond_orders": "Intrinsic charges and spin populations come from the DFT code's own form of intrinsic atomic orbitals, and bond orders are Wiberg–Mayer indices in similar orbitals.", "spin_orbit_coupling": "Its shift is that of self-consistent two-component PBE0, in a triple-zeta basis with spin–orbit core potentials on heavy atoms. A light degenerate radical has its first-order lowering instead, and a free F, Cl or Br atom has its hydride's shift plus that lowering (an atom's from the DFT code's built-in PBE atom)."}, "check_against_measurements": "This reaction counts as unchecked, as the check had too few cases like it. On 30 measured transition metals' bond enthalpies (nearly all to F, Cl or methyl, and none of them to Zr or Hf), ωB97M-V is off by a mean of 18 kJ/mol (4.8%), and passes the marks that were set beforehand.", "check_of_the_search": "Of 139 random reactions that were searched again, with 2.5 times the effort and other random starts, 0 of 263 species and 2 of 32 saddles came out over 4 kJ/mol lower. The largest fall in a barrier was 41 kJ/mol (13%). The reaction enthalpies moved by a mean of 0.1 kJ/mol (0.04%). That leaves out 1 whose repeat hadn't ended.", "products_less_reactants": {"enthalpy_at_298_K_kJ_per_mol": {"ωB97M-V": 365.1, "PBE0-D3(BJ)": 367.1, "r²SCAN-D4": 369.7, "ωB97M(2)": 367.2, "CCSD(T)": 373.1}, "agreement": "The 5 values agree on its sign. They span 8 kJ/mol, or 2% of ωB97M-V's.", "its_parts_kJ_per_mol": {"ωB97M-V electronic energy": 398.5, "spin–orbit shift": -31.8, "PBE0-D3(BJ) zero-point energy": -2.0, "heating to 298 K": 0.4}, "PBE0-D3(BJ)_entropy_at_298_K_J_per_mol_K": 124, "ωB97M-V_Gibbs_energy_at_1_bar_kJ_per_mol": {"298 K": 328, "500 K": 301, "700 K": 275}, "D3(BJ)_dispersion's_part_of_PBE0's_value_kJ_per_mol": 4.4}, "the_broken_bond_in_PBE0-D3(BJ)": {"ligand": "I", "distances_Å": {"Y–I": 2.813}, "bond_order": 1.01, "relaxed_force_constant_N_per_m": 135, "ligand's_intrinsic_charge_e": -0.38, "ligand's_Bader_charge_e": -0.68, "electronic_energy_to_part_the_unrelaxed_fragments_kJ_per_mol": 399, "their_relaxation_afterwards_kJ_per_mol": {"the rest": -1, "the ligand": 0}}, "ceilings_on_the_rate": {"method": "A rough ceiling, as no path was searched: the equilibrium constant, times the rate at which the two products would rejoin if every collision of hard spheres 5 Å across did so, and at most kT/h. A barrier to rejoining, a change of spin or the need to line up makes the real rate lower, perhaps by powers of ten. It's the forward rate alone, in the high-pressure limit, so a small molecule at a reactor's pressure can be far slower, and a surface far faster. The rates aren't checked against measurements, and an error of 10 kJ/mol changes one 8-fold at 300 °C. The methods share their entropies, whose error can be tenfold too, and isn't in the spread.", "200 °C": {"log10_of_the_rate_per_s": {"ωB97M-V": -24.0, "PBE0-D3(BJ)": -24.2, "r²SCAN-D4": -24.5, "ωB97M(2)": -24.2, "CCSD(T)": -24.9}, "spread_across_methods_in_powers_of_ten": 0.9, "in_ωB97M-V": {"set_by": "the products' parting", "ΔH_kJ_per_mol": 365, "log10_of_the_prefactor_of_exp(−ΔH/RT)_per_s": 16.2}}, "300 °C": {"log10_of_the_rate_per_s": {"ωB97M-V": -17.0, "PBE0-D3(BJ)": -17.1, "r²SCAN-D4": -17.4, "ωB97M(2)": -17.2, "CCSD(T)": -17.7}, "spread_across_methods_in_powers_of_ten": 0.7, "in_ωB97M-V": {"set_by": "the products' parting", "ΔH_kJ_per_mol": 364, "log10_of_the_prefactor_of_exp(−ΔH/RT)_per_s": 16.2}}, "400 °C": {"log10_of_the_rate_per_s": {"ωB97M-V": -12.0, "PBE0-D3(BJ)": -12.2, "r²SCAN-D4": -12.4, "ωB97M(2)": -12.2, "CCSD(T)": -12.6}, "spread_across_methods_in_powers_of_ten": 0.6, "in_ωB97M-V": {"set_by": "the products' parting", "ΔH_kJ_per_mol": 364, "log10_of_the_prefactor_of_exp(−ΔH/RT)_per_s": 16.2}}}, "species": [{"species": "YCl2I", "name": "dichloroiodoyttrium", "formula": "Cl2IY", "spin": "singlet", "starts_relaxed": {"by the learned potential": 16, "by DFT, until clearly higher": 3}, "in_PBE0-D3(BJ)": {"bonds_to_the_centre": [{"ligand": "Cl", "count": 2, "distances_Å": {"Y–Cl": 2.423}, "bond_order": 0.96, "relaxed_force_constant_N_per_m": 197, "ligand's_intrinsic_charge_e": -0.42}, {"ligand": "I", "count": 1, "distances_Å": {"Y–I": 2.813}, "bond_order": 1.01, "relaxed_force_constant_N_per_m": 135, "ligand's_intrinsic_charge_e": -0.38}], "angles_degrees": {"Cl–Y–Cl": [119], "Cl–Y–I": [121]}, "centre's_charge_e": {"intrinsic": 1.22, "Bader": 2.1}, "dipole_moment_D": 0.09, "highest_filled_level_eV": -7.92, "orbital_gap_eV": 5.05, "zero_point_energy_kJ_per_mol": 6.7, "entropy_at_298_K_J_per_mol_K": 366, "strongest_harmonic_infrared_bands_[cm⁻¹,km/mol]": [[206, 24], [359, 85], [385, 128]], "atoms_Å": "Y 0.000 0.000 0.000; Cl 1.137 -1.406 -1.613; Cl 0.009 2.402 -0.324; I -1.313 -1.138 2.212"}}, {"species": "YCl2", "name": "yttrium dichloride", "formula": "Cl2Y", "spin": "doublet", "⟨S²⟩_in_ωB97M-V": 0.75, "starts_relaxed": {"by the learned potential": 8, "by DFT, until clearly higher": 3}, "in_PBE0-D3(BJ)": {"bonds_to_the_centre": [{"ligand": "Cl", "count": 2, "distances_Å": {"Y–Cl": 2.416}, "bond_order": 1.0, "relaxed_force_constant_N_per_m": 193, "ligand's_intrinsic_charge_e": -0.42}], "angles_degrees": {"Cl–Y–Cl": [125]}, "centre's_charge_e": {"intrinsic": 0.84, "Bader": 1.48}, "centre's_intrinsic_spin_population": 1.0, "dipole_moment_D": 3.05, "highest_filled_level_eV": -5.04, "orbital_gap_eV": 2.55, "zero_point_energy_kJ_per_mol": 4.7, "entropy_at_298_K_J_per_mol_K": 309, "strongest_harmonic_infrared_bands_[cm⁻¹,km/mol]": [[350, 23], [376, 106]], "atoms_Å": "Y 0.000 0.000 0.000; Cl 2.415 -0.073 0.029; Cl -1.364 0.538 -1.920"}}, {"species": "I", "name": "iodine atom", "formula": "I", "smiles": "[I]", "spin": "doublet", "⟨S²⟩_in_ωB97M-V": 0.753}], "run_times": ["search over shapes, conformers and spins, with the learned potential OrbMol-v2, 2 runs (3 to 4 atoms): 12 to 20 s each on 4 vCPUs (AMD EPYC).", "PBE0-D3(BJ) relaxations and vibrations, in the DFT code, 3 runs (1 to 4 atoms): 6 to 339 s each on 4 vCPUs (AMD EPYC).", "single points in four functionals, with PBE0's charges and bond orders, in the DFT code, 3 runs (1 to 4 atoms): 7 to 93 s each on 4 vCPUs (AMD EPYC).", "PBE0 single points without and with spin–orbit coupling, in the DFT code, 3 runs (1 to 4 atoms): 4 to 21 s each on 4 vCPUs (AMD EPYC).", "CCSD(T) in a triple-zeta basis, and MP2 in a quadruple-zeta one, in the DFT code, 2 runs (3 to 4 atoms): 37 to 43 s each on 8 vCPUs (AMD EPYC).", "CCSD(T) in a triple-zeta basis, and MP2 in a quadruple-zeta one, in the DFT code (1 atoms): 5 s on 4 vCPUs (AMD EPYC).", "PBE0-D3(BJ) single points of the two unrelaxed fragments, in the DFT code (3 atoms): 12 s on 4 vCPUs (AMD EPYC)."]}